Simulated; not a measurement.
{"material": "amorphous Fe₅₅B₂₀Co₂₀Ta₅", "nominal_atomic_percent": {"B": 20.0, "Co": 20.0, "Fe": 55.0, "Ta": 5.0}, "how_its_cells_were_made": "The learned potential PET-OMat-S 1.0 cooled 4 melts of about 100 atoms (starting temperature 2600 to 3000 K) at 72 to 81 K/ps, with its pressure corrected to DFT's, to 45% of their starting temperature, and then to 300 K in a few ps. VASP, in r²SCAN at one k-point, with collinear spin from a ferromagnetic start, then relaxed each glass's atoms and volume at 0 K. So fast a quench leaves more disorder than a real glass has, and the composition may really crystallise or unmix.", "cell": "Number 2 of 4. One cell's values scatter about the glass's.", "atoms_in_the_cell": {"B": 21, "Co": 20, "Fe": 56, "Ta": 5}, "structure": {"method": "A learned potential's quench, relaxed in r²SCAN by VASP.", "cubic_cell_side_angstrom": 10.283, "positions_angstrom": {"B": [[3.42, 7.4, 7.55], [5.67, 8.19, 9.6], [3.28, 0.16, 10.12], [3.13, 1.9, 2.54], [4.05, 3.8, 0.18], [2.94, 8.89, 2.31], [6.07, 1.13, 0.74], [9.98, 6.97, 6.2], [4.36, 2.35, 7.36], [3.8, 3.35, 3.46], [6.81, 9.17, 8.54], [9.33, 9.09, 3.89], [4.43, 1.54, 3.74], [0.38, 5.34, 4.34], [0.47, 1.98, 5.6], [5.5, 9.47, 5.77], [1.46, 9.14, 5.08], [1.03, 7.96, 9.22], [7.76, 0.78, 1.05], [8.71, 7.32, 10.02], [7.33, 1.42, 7.05]], "Co": [[1.04, 5.45, 6.51], [2.23, 2.26, 4.39], [2.01, 6.32, 8.58], [10.05, 3.4, 6.93], [8.93, 2.05, 2.5], [1.82, 9.95, 1.08], [0.37, 0.46, 4.27], [9.48, 7.07, 4.25], [7.17, 7.04, 8.76], [5.51, 7.35, 5.23], [8.32, 5.29, 0.03], [5.19, 10.06, 9.73], [9.07, 4.94, 2.78], [9.6, 1.0, 0.05], [7.43, 9.69, 6.68], [6.37, 6.88, 0.66], [10.19, 8.71, 0.4], [5.06, 2.26, 9.59], [7.94, 4.92, 7.78], [0.27, 4.57, 8.79]], "Fe": [[6.53, 4.76, 5.8], [4.27, 6.47, 9.47], [6.22, 3.12, 7.63], [1.35, 8.15, 7.11], [3.43, 8.71, 5.85], [0.17, 6.29, 0.32], [0.86, 8.52, 2.92], [4.88, 9.55, 3.79], [4.58, 3.24, 5.4], [5.76, 7.27, 2.87], [2.2, 7.41, 0.81], [2.21, 3.66, 2.14], [3.86, 4.13, 8.4], [7.76, 7.23, 6.43], [7.77, 9.13, 0.04], [9.02, 5.09, 5.57], [7.36, 0.95, 9.14], [3.39, 7.34, 3.59], [5.25, 8.31, 7.52], [2.17, 4.77, 10.28], [8.44, 0.85, 4.69], [7.26, 8.96, 4.27], [6.16, 1.19, 5.22], [8.63, 3.02, 8.89], [7.44, 2.89, 0.83], [3.88, 0.86, 5.78], [4.37, 8.3, 1.06], [3.12, 1.12, 8.32], [2.45, 4.78, 4.31], [7.31, 3.44, 3.79], [6.45, 9.38, 1.86], [1.46, 7.11, 4.87], [4.28, 0.48, 1.69], [3.15, 8.64, 9.1], [9.71, 6.65, 8.2], [9.68, 8.97, 5.86], [2.68, 2.07, 0.37], [9.13, 10.03, 2.15], [1.17, 10.1, 9.0], [6.72, 5.01, 1.99], [1.65, 0.39, 6.45], [10.28, 3.28, 4.07], [7.35, 6.13, 4.12], [8.1, 2.87, 5.96], [6.08, 4.58, 9.79], [5.04, 5.12, 3.98], [5.06, 2.92, 1.81], [5.5, 5.83, 7.54], [1.14, 5.9, 2.47], [3.44, 5.96, 6.15], [0.98, 1.47, 2.21], [2.63, 10.27, 3.71], [9.08, 8.93, 8.41], [6.59, 1.2, 2.87], [5.48, 0.55, 7.54], [0.96, 2.29, 8.94]], "Ta": [[10.2, 3.58, 0.91], [9.57, 0.92, 7.36], [3.99, 5.56, 1.74], [2.22, 3.18, 6.7], [8.49, 7.43, 2.05]]}}, "density": {"method": "The volume that VASP's r²SCAN gave after the learned potential's quench.", "known_error": "Against 31 measured amorphous metals it was 3% high on average, and its root-mean-square error in a change was 9%.", "g_per_cm3": 8.3}}